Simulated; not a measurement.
{"property": "formation energy and charge levels of a defect in a 2D semiconductor or insulator", "host": "monolayer WSi₂N₄ (MoSi₂N₄ type (α₁))", "formula": "WSi2N4", "defect": "an adatom of Al", "symbol": "Al_ad", "series": ["Adatoms on monolayer WSi₂N₄, with what is put in changing", "Monolayers with Al as an adatom, with the host changing"], "method": "Plane-wave PAW DFT in our DFT code, on a free-standing monolayer that repeats only in its plane, with no symmetry and no vibrations. r²SCAN+rVV10 made 79 rough relaxations in a cell of 112 sites at one k-point, from different sites, remade bonds, random moves and net spins, and from the lowest neutral shapes among 120 relaxations in a learned potential. The search had no starts from the learned potential PET-MAD. In 3,051 other cases its starts gave a neutral form over 0.1 eV (4% of a typical gap) below the other first starts' in 1.0%, and such a form of another defect in 2.4%. That test covered only neutral states. r²SCAN+rVV10 relaxed the lowest few at each charge in the main cell of 252 sites at Γ, and HSE06, which has no dispersion here, relaxed the lowest few of those, and each charge's shape at the next. r²SCAN+rVV10 also tried HSE06's lowest. rev-vdW-DF2 relaxed only r²SCAN+rVV10's lowest, or failing that HSE06's. Each of these three functionals has its own lattice, which is held. Forces were brought under 0.025 eV/Å. The charges from −2 to +2 were tried. The screened hybrid is a single point on HSE06's structure. It is r²SCAN with a share of exact exchange that follows the sheet's calculated screening, from 11% at short range to 100% at long range. Spin–orbit coupling is only in the values that name it, which are single points with any moment along the normal. Each listed charge's lowest state in the main cell was tested by our DFT code's search for lower electronic states. A charged cell is corrected to a lone defect by our own form of the dielectric-slab correction (after Komsa and others, Phys. Rev. X 4, 031044), with r²SCAN+rVV10's static polarisabilities and the far atoms' potentials.", "lab_check_and_known_error": "This kind missed its lab check for levels, sites and ionisation energies, and passed it for the type of doping. The levels were measured by tunnelling in Mo and W dichalcogenides on substrates, while these sheets are free, and are themselves uncertain by 0.1 to 0.35 eV. With spin–orbit shifts added, HSE06's one-electron levels missed 21 measured depths by 0.30 eV on average (14% of the gap, against a mark of 10%), mostly by being shallower, and ordered 87% of clearly different pairs rightly. Its charge transition levels missed 12 by 0.29 eV (15%), the screened hybrid's by 0.27 (14%), and both ordered only 55% rightly. HSE06 had the measured type of doping in 24 of 26 cases, and the site, shape or spin in 10 of 14, some of them measured on thicker crystals, and two hosts' ionisation energies missed by 3% on average. Before doubtful measurements were set aside those were 25 of 29, 10 of 15 and, for three hosts, 6%. No formation energy was checked against a measurement. In r²SCAN+rVV10, and mostly in Mo and W dichalcogenides, a cell about twice as large moved formation energies and levels by 0.02 eV on average (under 1% of the mean energy or gap), though a shallow carrier's can move by 0.2. In that functional VASP repeated 49 formation energies to 0.02 eV on average (0.7% of their mean size), and 99 levels to under 0.01 eV (0.3% of the gap). In 59 cases from across this kind, a search with three times the starts found an HSE06 state that was over 0.1 eV lower (4% of a typical gap) at 10 of 195 charges, by up to 0.85 eV, though at none in a Mo or W dichalcogenide.", "definitions": "A defect counts as named while its guests stay near their sites and no other atom leaves its own by most of a bond. Other defects of the same atoms, such as swaps, weren't searched in full. Charge transition levels are thermodynamic, between the lowest shapes and spins found at each charge, and include the weakly screened energy of charging a sheet in vacuum. Of the band gaps, only the screened hybrid's and G₀W₀'s have that energy too, so a level just beyond another method's edge (a negative depth) can be inside a free sheet's gap. The screened hybrid's depths can be a few tenths of an eV too large, as its gap is mostly wider than G₀W₀'s and lacks spin–orbit coupling. A substrate or a dielectric would narrow the gap, and make donors and acceptors shallower. A carrier spreads over the cell if its mean weight on the outer half of the atoms is over 60% of that on all. A charge that is only such a carrier isn't counted, and a method that doesn't hold a charge has no value for its levels. A defect that is positive at mid-gap acts as a donor, and one that is negative as an acceptor, while a neutral one may still be a deep trap. There two charges are given where a level lies within 0.1 eV, and a neutral defect's spread carrier counts as given up. The screening length is 2π times the in-plane polarisability. One-electron levels are Kohn–Sham eigenvalues above that method's valence band, aligned by the far atoms with no charge correction. They're among the ten bands on either side of the last filled one, less those that spread over the cell. Without spin or spin–orbit coupling each holds two electrons. HSE06's solid reservoirs have r²SCAN+rVV10's cells, which are scaled to its own minimum unless they hold layers, chains or molecules. In a limit that is rich in one of the host's elements, the monolayer sets the other's, and no further compound is considered. A method in which the monolayer is unstable against its elements has no such limits. Heights count from the bent sheet, and nearest atoms are in Å from the defect's middle, with z along the normal. Moments are Hirshfeld's. A small v is a vacancy.", "notes": ["Al_ad(-1) is counted, in r²SCAN+rVV10 and the runs that start from it, with another shape. There: One Si lies 1.18 Å outwards and 0.05 Å sideways from a site of Si, with 3 N at 1.78 (×2) and 1.87 Å and 1 Al at 2.50 Å. From it, that site's other neighbours are 1 N at 2.98 Å. One Al lies 2.49 Å beyond the sheet's outer plane of atoms, in line with a site of N along the normal, with 1 Si at 2.50 Å.", "At the charge +2, r²SCAN+rVV10 didn't hold a further hole at the defect.", "In HSE06 the level to the charge -2 lies well inside the conduction band, and isn't listed."], "host_values": {"lattice_constants_Å": {"HSE06": [2.889], "r²SCAN+rVV10": [2.892], "rev-vdW-DF2": [2.907]}, "bonds_in_HSE06_Å": {"Si–N": [1.73, 1.74], "W–N": [2.08]}, "band_gap_eV": {"HSE06": 2.64, "screened hybrid": 3.26, "r²SCAN+rVV10": 2.24, "rev-vdW-DF2": 2.08, "r²SCAN+rVV10 with spin–orbit coupling": 2.23, "G₀W₀ from r²SCAN, on HSE06's structure": 3.07}, "valence_band_from_the_vacuum_eV": {"HSE06": -5.48, "screened hybrid": -5.79, "r²SCAN+rVV10": -5.22, "rev-vdW-DF2": -5.35, "r²SCAN+rVV10 with spin–orbit coupling": -5.22}, "static_screening_length_in_r²SCAN+rVV10_Å": 46.8, "formation_energy_eV_per_formula_unit": {"HSE06": -7.08, "r²SCAN+rVV10": -7.95, "rev-vdW-DF2": -7.24}}, "formation_energy_when_neutral_eV": {"from fcc Al": {"HSE06": 3.32, "r²SCAN+rVV10": 3.39, "rev-vdW-DF2": 2.92}}, "energy_released_as_the_free_neutral_atom_joins_the_sheet_eV": {"HSE06": 0.1, "r²SCAN+rVV10": 0.34, "rev-vdW-DF2": 0.43}, "charge_with_the_Fermi_level_at_mid_gap": {"HSE06": "+1", "screened hybrid": "+1", "r²SCAN+rVV10": "+1", "rev-vdW-DF2": "+1"}, "charges_stable_within_the_gap": {"HSE06": [1, 0, -1], "screened hybrid": [1, 0, -1]}, "charge_transition_levels": [{"transition": "(+1/0)", "from_the_vacuum_eV": {"HSE06": -3.86, "screened hybrid": -3.89, "r²SCAN+rVV10": -3.9, "rev-vdW-DF2": -4.07, "r²SCAN+rVV10 with spin–orbit coupling": -3.91}, "above_the_valence_band_eV": {"HSE06": 1.62, "screened hybrid": 1.9, "r²SCAN+rVV10": 1.31, "rev-vdW-DF2": 1.28, "r²SCAN+rVV10 with spin–orbit coupling": 1.31}, "below_the_conduction_band_eV": {"HSE06": 1.02, "screened hybrid": 1.36, "r²SCAN+rVV10": 0.93, "rev-vdW-DF2": 0.8, "r²SCAN+rVV10 with spin–orbit coupling": 0.92}}, {"transition": "(0/-1)", "caution": "Some of these results are doubtful; see the notes after them.", "from_the_vacuum_eV": {"HSE06": -3.2, "screened hybrid": -3.12, "r²SCAN+rVV10": -3.16, "rev-vdW-DF2": -3.49, "r²SCAN+rVV10 with spin–orbit coupling": -3.17}, "above_the_valence_band_eV": {"HSE06": 2.29, "screened hybrid": 2.67, "r²SCAN+rVV10": 2.05, "rev-vdW-DF2": 1.86, "r²SCAN+rVV10 with spin–orbit coupling": 2.05}, "below_the_conduction_band_eV": {"HSE06": 0.35, "screened hybrid": 0.59, "r²SCAN+rVV10": 0.19, "rev-vdW-DF2": 0.22, "r²SCAN+rVV10 with spin–orbit coupling": 0.18}, "notes_on_the_results": {"caution": ["At the charge -1, r²SCAN+rVV10 has another shape or spin than HSE06, and rev-vdW-DF2 starts from that."]}}], "agreement_of_the_methods": "HSE06, r²SCAN+rVV10 and rev-vdW-DF2 agree on the sign of the formation energy from the elements, and span 0.47 eV, or 14% of the largest. HSE06, screened hybrid, r²SCAN+rVV10 and rev-vdW-DF2 agree on its charge at mid-gap. From the vacuum, the 4 functionals' (+1/0) levels span 0.21 eV, or 8% of HSE06's gap. From the vacuum, the 4 functionals' (0/-1) levels span 0.37 eV, or 14% of HSE06's gap.", "states": [{"charge": 1, "method": "HSE06", "net_spin_μB": 0, "structure": "One Al lies 2.23 Å beyond the sheet's outer plane of atoms, in line with a site of N along the normal, with 1 N at 2.15 Å.", "Bader_charges_e": ["Al +0.94"], "one_electron_levels_in_the_gap_eV": {"HSE06": ["2.16 (×2): empty, 72% on Al, 20% on N, 7% on Si"], "r²SCAN+rVV10 with spin–orbit coupling": ["1.65 (×4): empty"]}, "charge_correction_eV": 1.32, "nearest_atoms": ["Al 0.00 0.00 5.69", "N 0.00 -0.01 3.54", "Si 1.48 0.85 2.93", "Si -1.48 0.85 2.93", "Si 0.00 -1.71 2.93"]}, {"charge": 0, "method": "HSE06", "net_spin_μB": 1, "structure": "One Al lies 2.68 Å beyond the sheet's outer plane of atoms, with 1 N at 2.71 Å and 2 Si at 3.50 Å. No covalent bond's length joins the Al to the sheet.", "largest_moments_μB": ["Al 0.76"], "Bader_charges_e": ["Al +0.12"], "one_electron_levels_in_the_gap_eV": {"HSE06": ["2.17: up, filled, 77% on Al, 16% on N, 6% on Si"], "r²SCAN+rVV10 with spin–orbit coupling": ["2.03: filled"]}, "nearest_atoms": ["Al 0.00 0.00 6.15", "N -0.44 0.25 3.49", "Si 1.02 1.09 2.99", "Si -0.44 -1.43 2.99", "N 2.46 0.25 3.47", "N 1.01 -2.25 3.47"], "next_states_found": [{"higher_by_eV": {"HSE06": 1.45}, "net_spin_μB": 1, "structure": "One Si lies 1.18 Å outwards from a site of Si, with 3 N at 1.79 Å and 1 Al at 2.61 Å. From it, that site's other neighbours are 1 N at 3.04 Å. One Al lies 3.30 Å beyond the sheet's outer plane of atoms, in line with a site of Si along the normal, with 1 Si at 2.61 Å."}]}, {"charge": -1, "method": "HSE06", "net_spin_μB": 0, "structure": "One Si lies 1.12 Å outwards from a site of Si, with 3 N at 1.78 Å and 1 Al at 2.56 Å. From it, that site's other neighbours are 1 N at 2.93 Å. One Al lies 3.19 Å beyond the sheet's outer plane of atoms, in line with a site of Si along the normal, with 1 Si at 2.56 Å.", "Bader_charges_e": ["Si +1.77", "Al +0.66"], "one_electron_levels_in_the_gap_eV": {"HSE06": ["0.31: filled, 49% on W, 43% on N, 7% on Si", "2.23 (×2): empty, 82% on Al, 12% on N, 6% on Si"], "r²SCAN+rVV10 with spin–orbit coupling": ["0.13 (×2): filled", "0.30 (×2): filled", "2.06 (×2): empty"]}, "charge_correction_eV": 1.15, "nearest_atoms": ["Si 0.00 -0.01 4.10", "Al 0.00 0.02 6.66", "N 1.47 -0.86 3.56", "N 0.00 1.69 3.56", "N -1.47 -0.86 3.56", "N 0.00 -0.01 1.17", "Si 1.44 -2.48 2.97", "Si 2.86 -0.02 2.97", "Si -2.86 -0.02 2.97", "Si -1.43 -2.49 2.97", "Si -1.42 2.47 2.97", "Si 1.43 2.47 2.97"], "next_states_found": [{"higher_by_eV": {"HSE06": 0.05}, "net_spin_μB": 0, "structure": "One Si lies 1.15 Å outwards from a site of Si, with 3 N at 1.78 (×2) and 1.85 Å and 1 Al at 2.50 Å. From it, that site's other neighbours are 1 N at 2.96 Å. One Al lies 2.65 Å beyond the sheet's outer plane of atoms, in line with a site of N along the normal, with 1 Si at 2.50 Å."}]}], "lowest_neutral_shapes_of_the_search": [{"method": "r²SCAN+rVV10, roughly, in the small cell", "above_the_lowest_eV": 0.0, "net_spin_μB": 1, "structure": "One Al lies 2.57 Å beyond the sheet's outer plane of atoms, leaning from its nearest atom, with 1 N at 2.58 Å."}, {"method": "r²SCAN+rVV10, roughly, in the small cell", "above_the_lowest_eV": 1.45, "net_spin_μB": 1, "structure": "One Si lies 1.16 Å outwards from a site of Si, with 3 N at 1.79 Å and 1 Al at 2.59 Å. From it, that site's other neighbours are 1 N at 3.00 Å. One Al lies 3.26 Å beyond the sheet's outer plane of atoms, in line with a site of Si along the normal, with 1 Si at 2.59 Å."}], "run_times": ["r²SCAN+rVV10 single point in our DFT code (112 atoms): 21 s on 4 vCPUs (AMD EPYC).", "r²SCAN+rVV10 rough relaxations of the search, up to eight in turn, in our DFT code, 17 runs (113 atoms): 234 to 15,957 s each on 4 vCPUs (AMD EPYC 9755).", "relaxations with a learned potential, and not DFT (113 atoms): 15 s on one shared H100.", "r²SCAN+rVV10 single point in our DFT code, 5 runs (252 to 253 atoms): 49 to 357 s each on 16 vCPUs (AMD EPYC, AMD EPYC 9755).", "r²SCAN+rVV10 relaxation in our DFT code, 7 runs (253 atoms): 186 to 739 s each on 16 vCPUs (AMD EPYC 9755).", "HSE06 single point in our DFT code (252 atoms): 15 s on one H200.", "HSE06 relaxation in our DFT code, 12 runs (253 atoms): 17 to 298 s each on one H100.", "r²SCAN+rVV10 relaxation in our DFT code, in which at least one calculation stopped for want of memory (253 atoms): 6,340 s on 16 vCPUs (AMD EPYC 9755).", "r²SCAN+rVV10 relaxation in our DFT code (253 atoms): 140 s on one H100.", "HSE06 search for a lower electronic state in our DFT code, 5 runs (253 atoms): 65 to 207 s each on one H100.", "r²SCAN+rVV10 search for a lower electronic state in our DFT code, 4 runs (253 atoms): 601 to 1,037 s each on 16 vCPUs (AMD EPYC 9755).", "screened hybrid single point in our DFT code (252 atoms): 31 s on one H200.", "screened hybrid single point with a search for a lower electronic state in our DFT code, 4 runs (253 atoms): 53 to 757 s each on one H100.", "rev-vdW-DF2 single point in our DFT code (252 atoms): 57 s on 16 vCPUs (AMD EPYC).", "rev-vdW-DF2 relaxation with a search for a lower electronic state in our DFT code, 4 runs (253 atoms): 235 to 4,443 s each on 16 vCPUs (AMD EPYC 9755).", "r²SCAN+rVV10 spin–orbit single point in our DFT code (252 atoms): 18 s on one H200.", "r²SCAN+rVV10 spin–orbit single point with a search for a lower electronic state in our DFT code, 4 runs (253 atoms): 26 to 465 s each on one H100.", "r²SCAN+rVV10 search for a lower electronic state in our DFT code, in which at least one calculation stopped for want of memory (253 atoms): 4,507 s on 16 vCPUs (AMD EPYC 9755).", "r²SCAN+rVV10 search for a lower electronic state in our DFT code (253 atoms): 110 s on one H100.", "r²SCAN+rVV10 single point in our DFT code, in which at least one calculation stopped for want of memory (253 atoms): 3,621 s on 16 vCPUs (AMD EPYC 9755).", "r²SCAN+rVV10 single point in our DFT code (253 atoms): 75 s on one H100."]}